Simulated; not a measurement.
{"formula": "La2Ni4ZnSb3", "space_group": "P-4m2", "property": "optical response and colour of a metal", "method": {"name": "r²SCAN", "program": "dft", "known_error": "In our tests on 21 metals, its reflectance near 633 nm missed the measured one by 4 percentage points in the median, but by 19 to 28 in copper, TiN and AuAl₂, and in an earlier test by 38 in VN."}, "notes": ["The spectrum is that of independent particles, without local fields or spin–orbit coupling. The free electrons' damping isn't calculated, but taken as 0.1 eV. The transitions between bands are smeared by 0.1 eV, and their lifetimes, which would smooth peaks and dips, are left out.", "A reflectance is a flat surface's at normal incidence, and the colour is that of its mirror reflection in daylight. They and ε are means over polarisations. The film is free-standing and has that mean ε, and the sunlight is AM1.5G. The sphere is far smaller than the wavelength, and a value for a range is a mean over photon energy. The dip is the lowest clear local minimum from 390 to 750 nm, and its place is only rough.", "r²SCAN misplaces the f levels of La, so the transitions from or to them are unreliable.", "The lowest plasmon is taken as the first energy at which ε₁ rises through zero with an ε₂ under 2, or under 5 if that zero is sharp. The strongest peak of energy loss can lie far higher. Over 8 eV ε₁ often grazes zero, so the plasmon can be many eV wide, and another zero could have counted. Its energy hasn't been tested against measurement."], "values": {"unscreened_plasma_energy_of_free_electrons_eV": 3.61, "least_unscreened_plasma_energy_over_polarisations_eV": 2.8, "polarisation_of_plasmon_and_onset": "across c", "lowest_plasmon_eV": 14.71, "interband_onset_eV": null, "reflectance_percent": {"450 nm": 39, "550 nm": 46, "633 nm": 44, "650 nm": 44}, "permittivity_at_633_nm": {"ε1": 2.7, "ε2": 13}, "dip_in_reflectance": {"wavelength_nm": 390, "reflectance_percent": 35}, "interband_ε2": {"0.5 eV": 71, "0.75 eV": 29, "1 eV": 23, "1.25 eV": 17, "1.5 eV": 14, "2 eV": 13, "3 eV": 8.9, "5 eV": 8.1}, "colour_CIELAB": {"L*": 73, "a*": -4, "b*": 6, "C*": 8}, "sunlight_absorbed_by_an_opaque_piece_percent": 49, "daylight_through_a_10_nm_film_percent": 32, "width_of_hyperbolic_range_eV": 0.0, "absorption_of_a_small_sphere_in_water_um2_per_um3": {"400 to 700 nm": 19, "700 to 1350 nm": 8.3}, "mean_interband_ε2_from_800_to_2500_nm": 26}, "structure": {"cell": {"a": 4.38, "c": 10.076}, "sites": [["La", "2g", 0, 0.5, 0.2453], ["Ni", "1a", 0, 0, 0], ["Ni", "1b", 0.5, 0.5, 0], ["Ni", "2g", 0, 0.5, 0.6203], ["Zn", "1c", 0.5, 0.5, 0.5], ["Sb", "1d", 0, 0, 0.5], ["Sb", "2g", 0, 0.5, 0.87]], "relaxed_in": "r²SCAN", "starting_structure": "a calculated one from the Alexandria database"}, "ground_state": {"method": "r²SCAN", "program": "dft", "energy_above_hull_meV_per_atom": 18, "magnetic_order": "none"}, "notes_on_the_results": {"notes": ["The free electrons' plasma energy is 3.61 eV (3.9 across c and 2.8 along c). The plasmon is given for light polarised across c, where the crystal conducts best. That polarisation's ε₁ first rises through zero at 1.36 eV, but with an ε₂ of 15 that is too damped to count as a plasmon. The lowest zero that is sharp, or has little loss, is the plasmon at 14.71 eV.", "Up to 8 eV, the mean ε₂ of the transitions between bands has local peaks of 12 at 3.9 eV and 10 at 5.4 eV. For light polarised across c, the ε₂ of the transitions between bands is already over 1 at 0.3 eV, the lowest energy that is looked at, so no onset is given. A clear window, in which it stays under 1 just above the plasmon, is looked for only where the plasmon lies under 5 eV.", "At 633 nm, depending on the polarisation, it reflects 46% across c and 40% along c, a contrast of 6 points.", "The absorption of a small sphere of it in water has no strong, clear peak between 0.5 and 5 eV, but rises to 46 μm² per μm³ by 5 eV. The sphere's plasmon needs ε₁ near −3.5 and a small ε₂.", "From 1.37 eV to 1.75 eV, ε₁ is negative for one polarisation and positive for another, and that is the widest of several such stretches. But to count as hyperbolic it has to be larger in size than ε₂ in both, and no such range is 0.05 eV wide. Within that stretch it comes nearest at 1.52 eV, where ε is 2.9 + 16i across c and −4.8 + 12i along c."]}, "run_times": {"this_property": ["r²SCAN single point with independent-particle optics (10 atoms, 294 k-points, 147-point k-mesh for the optics, 179 bands, k·p interpolation between the k-points): 2.2 min on 4 vCPUs (AMD EPYC)."]}}